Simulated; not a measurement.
{"formula": "Ni2Ta11Se8", "space_group": "Pnnm", "property": "band gap", "method": {"name": "HSE06, without phonons or spin–orbit coupling", "program": "dft", "known_error": "In our tests HSE06 left no gap in two magnets that are measured to have one of about 1 eV or more."}, "notes": ["The calculation keeps the crystal's symmetry, so it could miss a gap that needs orbitals or charges to order, or atoms to pair.", "An atomic sphere holds only a third to three quarters of a 4d or 5d ion's spin."], "caution": "Some of these results are doubtful; see the notes after them.", "structure": {"cell": {"a": 12.049, "b": 19.534, "c": 3.44}, "sites": [["Ni", "4g", 0.0911, 0.1294, 0], ["Ta", "2a", 0, 0, 0], ["Ta", "4g", 0.0555, 0.7589, 0], ["Ta", "4g", 0.3221, 0.5515, 0], ["Ta", "4g", 0.3227, 0.1452, 0], ["Ta", "4g", 0.3474, 0.7123, 0], ["Ta", "4g", 0.4362, 0.3849, 0], ["Se", "4g", 0.1112, 0.5543, 0], ["Se", "4g", 0.2068, 0.9454, 0], ["Se", "4g", 0.2825, 0.2858, 0], ["Se", "4g", 0.4624, 0.8242, 0]], "relaxed_in": "r²SCAN", "starting_structure": "a measured one from the Crystallography Open Database"}, "values": {"band_gap_eV": 0.0, "sizes_of_the_largest_moments_within_atomic_spheres_μB": {"Ni": 0.27, "Ta": 0.17}}, "ground_state": {"method": "r²SCAN", "program": "dft", "energy_above_hull_meV_per_atom": 8, "band_gap_eV": 0.0, "band_gap_with_spin_orbit_eV": 0.0, "magnetic_order": "ferromagnetic", "kind_of_order_is_decided_in_this_method": false}, "notes_on_the_results": {"notes": ["Neither spin has a gap at the Fermi level in HSE06.", "HSE06's run for the gap ends with other moments than the ground state's: the net moment per formula unit goes from 0.97 to 1.46 μB.", "The remaining notes are on the crystal's structure and ground state.", "The magnetic order is undecided, since the lowest states are too close to rank with confidence. DFT often gives a metal weak moments that the real one lacks, so this one's may not be real."]}, "run_times": {"this_property": ["HSE06 single point with band energies, 2 runs (42 atoms, 10 k-points, bands at 3 k-points, spin-polarised): 3.0 to 3.9 min each on 32 vCPUs (AMD EPYC).", "PBEsol+U single point, 5 runs (42 atoms, 6 k-points, spin-polarised): 37 to 45 s each on 4 vCPUs (AMD EPYC), summing to 3.4 min.", "PBEsol+U search for the lowest filling of the orbitals (42 atoms, 6 k-points, spin-polarised, light settings): 4.3 min on 4 vCPUs (AMD EPYC).", "PBEsol+U single point (42 atoms, 6 k-points, spin-polarised): 4.2 min on 4 vCPUs (AMD EPYC).", "Together these used 4.5 vCPU-hours."]}}